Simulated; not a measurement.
{"formula": "CaMoO4", "space_group": "I4_1/a", "property": "the elastic constants, and the bulk, shear and Young's moduli, in a hybrid", "method": {"name": "small strains in a hybrid, starting from the crystal as relaxed in PBE0", "program": "dft", "run_in": "PBE0", "as_run": ["The DFT code strained the relaxed crystal in PBE0. Its stresses are corrected for a coarse k-mesh by runs of r²SCAN."], "in_general": "The crystal is strained slightly along each independent direction, in the hybrid that relaxed it and its own magnetic order. Each cell's atoms are relaxed on a coarse k-mesh, and r²SCAN's change of stress on a fine one corrects for that, except in a magnetic or correlated insulator, or where a strain nearly closes r²SCAN's gap. The moduli are Hill's means at 0 K. The DFT code relaxes the crystal and each strained cell's atoms, and gives the stresses. Our own scripts combine them and fit the constants."}, "notes": ["The DFT code strained the relaxed crystal in PBE0. Its stresses are corrected for a coarse k-mesh by runs of r²SCAN."], "values": {"bulk_modulus_in_GPa": 79, "shear_modulus_in_GPa": 38, "Young's_modulus_in_GPa": 99}, "structure": {"origin_choice": 2, "cell": {"a": 5.237, "c": 11.452}, "sites": [["Ca", "4a", 0, 0.25, 0.125], ["Mo", "4b", 0, 0.25, 0.625], ["O", "16f", 0.1464, 0.0083, 0.7086]], "relaxed_in": "PBE0", "starting_structure": "a measured one from the Crystallography Open Database"}, "notes_on_the_results": {"notes": ["Elastic constants in GPa (atoms relaxed under strains of about 1%, x along a and y in the plane of a and b): C₁₁ = 142, C₁₂ = 57.4, C₁₃ = 47.3, C₃₃ = 122, C₄₄ = 34.2, C₆₆ = 42.6, C₁₆ = −11.5.", "A polycrystal, by Hill's mean: bulk modulus 78.5 GPa, shear modulus 38.4 GPa, Young's modulus 99.0 GPa, Poisson's ratio 0.29.", "Held at the hybrid's lattice and not its own, and with its atoms relaxed, r²SCAN gives a bulk modulus of 80.5 GPa and a shear modulus of 39.5 GPa."]}, "run_times": {"this_calculation": ["r²SCAN relaxation in a fixed cell for the elastic constants, 5 runs (12 atoms, 128 k-points): from 8 s (5 steps) to 41 s (6 steps) on 16 vCPUs, summing to 1.8 min.", "PBE0 relaxation in a fixed cell for the elastic constants, 4 runs (12 atoms, 3×3×3 k-mesh): from 28 s (2 steps) to 91 s (5 steps) on 16 vCPUs, summing to 4.3 min.", "r²SCAN single point for the elastic constants, 8 runs (12 atoms): from 2 s (3×3×3 k-mesh) to 8 s (128 k-points) on 4 vCPUs (AMD EPYC), summing to 39 s.", "Together these used 1.7 vCPU-hours."]}}